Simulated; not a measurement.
{"formula": "Hf4C3N", "space_group": "Pm-3m", "property": "electron–phonon coupling and superconductivity", "method": {"name": "Harmonic phonons and their coupling to the electrons by linear response in r²SCAN, without spin–orbit coupling, and then the isotropic Eliashberg equations, with an assumed μ* of 0.13, the conventional value (arXiv:cond-mat/9604124), which we take at the phonons' root mean square energy", "program": "dft", "known_error": "In our tests on 39 superconductors it gave 0.3 to 5.5 times the measured transition temperature, and typically 1.3 times, on 20 its λ was typically 1.5 times the value inferred from experiment, and a few metals that hardly superconduct, or don't, got transitions of up to 12 K."}, "notes": ["The mesh of phonons stands for a supercell 14 Å wide. The electrons' smearing of 0.4 eV, with which the phonons were calculated, can hide a weak charge-density wave. For the sums over the Fermi surface, the phonons and their coupling were interpolated onto a much denser mesh.", "A transition temperature of zero means that none was found down to 0.1 K.", "Our own script gets the gap at 0 K, which is Δ and not 2Δ, from the isotropic transition by Mitrović's fit, the coherence length from that gap, and the penetration depth from λ and the plasma energy, as means over directions for a crystal without defects."], "caution": "Some of these results are doubtful; see the notes after them.", "structure": {"cell": {"a": 4.612}, "sites": [["Hf", "1a", 0, 0, 0], ["Hf", "3c", 0, 0.5, 0.5], ["C", "3d", 0.5, 0, 0], ["N", "1b", 0.5, 0.5, 0.5]], "relaxed_in": "r²SCAN", "starting_structure": "a calculated one from the Alexandria database"}, "values": {"electron_phonon_coupling_lambda": 0.34, "lambda_by_the_element_that_moves": {"Hf": 0.16, "C": 0.13, "N": 0.05}, "three_lowest_branches_share_of_lambda_percent": 17, "most_strongly_coupled_share_of_the_zone_that_gives_half_of_lambda_percent": 35, "superconducting_temperature_K": 0.14, "superconducting_temperature_at_other_mu_star_K": {"0.10": 0.49, "0.16": 0}, "superconducting_temperature_anisotropic_K": 0.14, "superconducting_temperature_by_mcmillans_formula_K": 0.18, "superconducting_temperature_by_allen_and_dynes_formula_K": 0.18, "superconducting_gap_meV": 0.021, "london_penetration_depth_nm": 45, "coherence_length_nm": 6400, "sommerfeld_coefficient_with_phonon_enhancement_mJ_per_K2_per_mol_of_formula_units": 4.1, "states_of_both_spins_at_fermi_level_per_eV_per_atom": 0.16, "plasma_energy_eV": 5.0, "root_mean_square_fermi_speed_1e6_m_per_s": 0.86, "coupling_weighted_logarithmic_mean_phonon_energy_meV": 36, "coupling_weighted_root_mean_square_phonon_energy_meV": 51, "lambda_times_mean_square_phonon_energy_meV2": 880, "phonon_energy_below_which_half_of_lambda_lies_meV": 58, "highest_phonon_energy_meV": 90}, "ground_state": {"method": "r²SCAN", "program": "dft", "energy_above_hull_meV_per_atom": 2, "magnetic_order": "none"}, "notes_on_the_results": {"notes": ["The anisotropic transition temperature is from equations that let the gap vary over the Fermi surface, and follow the density of states away from the Fermi level. At a quarter of that temperature, the middle 90% of the states at the Fermi level have gaps of 0.015 to 0.025 meV, a spread of 45% of their mean. With a transition under 1 K, that spread is unsure, and isn't among the values.", "With an eighth of the points on the mesh for the Fermi surface, λ comes out within 1%, and the transition within 0.1 K. The full mesh's density of states is within 3% of the converged one. The phonons' own mesh wasn't refined. The phonons were calculated directly at none of the wavevectors that would double the primitive cell, so an instability there could be missed."]}, "run_times": {"this_property": ["r²SCAN single point, 2 runs (8 atoms): 5 s (5×5×5 k-mesh) and 18 s (11×11×11 k-mesh) on 4 vCPUs (Intel Xeon).", "r²SCAN relaxation (8 atoms, 500 k-points, 2 steps): 5 s on 4 vCPUs (Intel Xeon Platinum 8375C).", "r²SCAN DFPT electron–phonon coupling with its ground state, Boltzmann resistivity and Eliashberg equations (8 atoms, 6×6×6 k-mesh, 3×3×3 q-mesh, 18×18×18 fine k- and q-mesh): 6.0 min on 16 vCPUs (AMD EPYC).", "Together these used 98 vCPU-minutes."]}}